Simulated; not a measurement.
{"formula": "NiScON", "space_group": "P4/mmm", "property": "lattice thermal conductivity", "of": {"temperature_K": 600}, "method": {"name": "the phonons' Boltzmann equation with three-phonon, four-phonon and isotope scattering but none by spins, and wave-like tunnelling between branches, on forces from r²SCAN", "program": "The DFT code, phono3py 4.13 and FourPhonon 1.3, with our own scripts for the force constants", "known_error": "In our tests near 300 K, some in PBEsol, crystals that were too anharmonic for this method or had imaginary modes came out at 0.3 to 4 times the measured value."}, "notes": ["The crystal is taken as perfectly ordered, and any mixing of its elements on one kind of site, as in a solid solution, would usually lower the conductivity, and greatly if their masses differ widely.", "Wavevectors q are in the reciprocal axes of the conventional cell.", "The remaining notes are on the crystal's structure and ground state.", "r²SCAN can choose the wrong magnetic order, or give one to a crystal that really has none."], "caution": "Some of these results are doubtful; see the notes after them.", "values": {"conductivity_W_per_m_K": null}, "structure": {"cell": {"a": 3.103, "c": 4.241}, "sites": [["Ni", "1a", 0, 0, 0], ["Sc", "1d", 0.5, 0.5, 0.5], ["O", "1c", 0.5, 0.5, 0], ["N", "1b", 0, 0, 0.5]], "relaxed_in": "r²SCAN", "starting_structure": "a calculated one from the Open Quantum Materials Database"}, "ground_state": {"method": "r²SCAN", "program": "dft", "energy_above_hull_meV_per_atom": 252, "magnetic_order": "antiferromagnetic"}, "notes_on_the_results": {"notes": ["The conductivity isn't settled, since at 600 K the calculated widths of its phonons are on average 8.3% of their frequencies, and we trust this perturbation theory only up to 8%. Without four-phonon scattering, whose calculated rates are unsure once they are so high, the mean width would be 5.3%. The fitted force constants give no imaginary phonon.", "The solution itself came to 9.67 W/(m K), as a mean over directions. That and the figures below may be far off, and count as no values. In our tests, crystals that were too anharmonic mostly came out at 0.4 to 0.9 times their measured conductivities, but CuI at 4 times. The force constants were fitted to the forces in 70 randomly displaced supercells, with Born charges found by perturbation theory with PBEsol+U, on the crystal as relaxed in that, with a U of 6.2 eV on Ni.", "By direction, the solution came to 9.86 W/(m K) in the plane of a and b, and 9.30 along c.", "The forces are those of the antiferromagnetic state that was calculated, at 0 K. Its spins then have less symmetry than the crystal, so the fit averages the force constants over their domains, and misses the harmonic forces by 1.6%. Heat that the spins carry is left out, and so is their scattering of phonons. That scattering would lower the lattice's part, above all where the spins are disordered. In our test at 300 K, MnF₂, MnO and MnTe, and NiO and Fe₂O₃ with a U, came out at 0.7 to 1.4 times their measured conductivities, but Cr₂O₃ at 3.4 times.", "The heat capacity is 3.80 MJ/(m³ K). In displacements as large as classical thermal motion's, the cubic forces are 21% of the harmonic ones. The strongest bonds set that figure, which says little of a loosely held atom. Over all the modes, most of which carry little heat, the phonons' widths are on average 8.3% of their frequencies, and would be 5.3% without four-phonon scattering. Four-phonon collisions make 25% of the scattering of those that carry the heat.", "Half of the heat is carried by phonons below 72 cm⁻¹, and nine tenths below 350, in a spectrum that reaches 682. Half is carried by free paths of over 72 nm, in modes that hold 0.20% of the heat capacity. Half is carried by phonons that are faster than 4.5 km/s, and half by those that live longer than 16 ps. These medians follow whichever modes still carry the heat, so more scattering can raise them.", "By frequency, in steps of 50 cm⁻¹ from zero, the shares of the heat are 34, 27, 7, 6, 8, 3, 4, 5 and 2%, with 4% above 450. By branch, counted from the lowest at each wavevector, the first 6 carry 38, 22, 13, 8, 4 and 0%, and the other 6 together 15%.", "These are the 8 modes with the largest shares of the heat on this mesh of 3,757 wavevectors, each with its number of equivalent wavevectors, its frequency, speed and lifetime, and their joint share: branch 1 at q = (1/17, 0, 0), ×4, 30 cm⁻¹, 4.7 km/s, 300 ps, 13.9%; branch 1 at q = (0, 0, 1/13), ×2, 28 cm⁻¹, 4.5 km/s, 270 ps, 5.6%; branch 2 at q = (0, 0, 1/13), ×2, 28 cm⁻¹, 4.5 km/s, 270 ps, 5.6%; branch 1 at q = (1/17, 1/17, 0), ×4, 41 cm⁻¹, 4.5 km/s, 130 ps, 4.8%; branch 3 at q = (1/17, 0, 1/13), ×8, 73 cm⁻¹, 8.1 km/s, 16 ps, 3.9%; branch 1 at q = (1/17, 1/17, 1/13), ×8, 53 cm⁻¹, 4.7 km/s, 40 ps, 2.9%; branch 3 at q = (1/17, 0, 0), ×4, 52 cm⁻¹, 7.9 km/s, 17 ps, 2.3%; branch 2 at q = (1/17, 1/17, 0), ×4, 45 cm⁻¹, 4.8 km/s, 46 ps, 1.9%. The modes nearest Γ also stand for the longer waves that the mesh misses, so their shares, and those of the lowest frequencies, depend on the mesh. The four-phonon rates are sampled at random, so the lifetime and share of a mode that is scattered mostly that way can be far off.", "It would be 39% higher without four-phonon scattering, the same with one isotope of each element, and the same by relaxation times. Tunnelling between modes gives 4% of it, or 0.37 W/(m K), which is left out of the shares of the heat above. Our own correction for the longest sound waves, which phono3py's mesh samples poorly, gives 17% of the conductivity. In grains of 100 nm, whose walls scatter every phonon, it is 5.34 W/(m K), or 55% as much. That includes 0.37 W/(m K) of tunnelling, which was calculated again with the walls' scattering added to the modes' widths. Of the heat in those grains, tunnelling aside, half is carried below 189 cm⁻¹ and nine tenths below 392, and the lowest three branches carry 51%. With tunnelling, the conductivity within such a grain is 5.66 W/(m K) along a, 5.66 along b and 4.69 along c. Tunnelling isn't calculated again for the mean values without four-phonon scattering and with one isotope of each element, but is held at 0.37 W/(m K).", "By the fitted force constants, the lowest optical mode at Γ is 166 cm⁻¹, moving the atoms mostly perpendicular to c, with 51% of its kinetic energy on Ni and 43% on Sc; and the lowest mode of the waves that double the cell, at Z, is 133 cm⁻¹, moving the atoms mostly perpendicular to c, with 98% of its kinetic energy on Ni. A mode can be low because its atoms are heavy, so these shares needn't show which atom is held most loosely.", "At 600 K its phonons are strongly damped. Heat then also shifts their frequencies, which is left out, and can change the value by a third or more.", "A separate calculation of its harmonic spectrum, by frozen waves, found no imaginary mode at its own wavevectors.", "The remaining notes are on the crystal's structure and ground state.", "Without a U, the gap in r²SCAN of a compound with moments on an open d shell can be several times too narrow."]}, "run_times": {"this_property": ["Drawing of randomly displaced supercells: 1 s on 4 vCPUs (AMD EPYC).", "r²SCAN single point, 68 runs (spin-polarised): from 9 s (24 atoms, 3×3×3 k-mesh) to 35 s (40 atoms, 24 k-points) on 16 vCPUs, summing to 21 min.", "r²SCAN single point, 6 runs (24 atoms, spin-polarised): from 17 s (18 k-points) to 28 s (24 k-points) on 4 vCPUs (AMD EPYC), summing to 2.4 min.", "PBEsol+U single point, 2 runs (8 atoms, spin-polarised): 8 s (120 k-points) and 13 s (432 k-points) on 4 vCPUs (AMD EPYC).", "PBEsol+U relaxation (8 atoms, 240 k-points, spin-polarised, 5 steps): 17 s on 4 vCPUs (AMD EPYC).", "PBEsol+U single point with band energies (8 atoms, 432 k-points, bands at 247 k-points, spin-polarised): 11 s on 16 vCPUs (AMD EPYC).", "PBEsol+U single point with band energies (8 atoms, 432 k-points, bands at 4 k-points, spin-polarised): 12 s on 4 vCPUs (AMD EPYC).", "PBEsol+U DFPT permittivity and Born charges with their ground state (8 atoms, 250 k-points, 3,456-point k-mesh for the field's response in a reduced basis, 5,880-point k-mesh for the sum of the electric susceptibility, spin-polarised): 5.9 min on 32 vCPUs (AMD EPYC).", "phono3py and FourPhonon, phonon Boltzmann transport with three-phonon scattering and randomly sampled four-phonon processes, after a fit of force constants to given forces (4 atoms, 3,757 three-phonon q-points): 3.0 min on 16 vCPUs (Intel Xeon).", "Together these used 9.7 vCPU-hours."]}}